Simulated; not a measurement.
{"formula": "Ho3CuSiS7", "space_group": "P6_3", "property": "surface energy and band edges", "of": {"face": "(1 0 -1 0)", "termination": "S, with S at 0.50 Å and Ho at 1.01 Å beneath it as cut"}, "method": {"name": "r²SCAN on a slab, with HSE06 for the band edges that are marked so", "program": "our DFT code", "known_error": "In our tests on ten faces, ionisation energies were on average 0.4 eV off in HSE06 and 0.8 in r²SCAN, and up to 1.1 and 1.7 too low (MgO), and seven faces' affinities 0.3 and 0.4 eV off on average, and up to 0.9 and 1.2; the surface energy is untested."}, "notes": ["The cut breaks 14.3 Ho–S (2.77 to 2.99 Å) bonds per nm², for the two new faces together.", "The band edges leave out the 4f levels of Ho, which may really lie in the gap and set the ionisation energy or the affinity.", "The slab is bare and stoichiometric. A learned potential (PET-OMat) chose its cut and starting positions, from which r²SCAN relaxed it, with its middle held. A reconstruction may have been missed.", "The remaining notes are on the crystal's structure and ground state.", "Ho is calculated as trivalent, with its 4f electrons held in the core, so their moment and levels are left out. Its PAW file is pslibrary's, regenerated with an added f projector that was set by agreement with VASP.", "r²SCAN puts Cu's and Ag's filled d levels too high, so such a compound's gap is typically 0.6 to 1.1 eV too narrow, and can close."], "structure": {"cell": {"a": 9.817, "c": 5.685}, "sites": [["Ho", "6c", 0.1303, 0.3576, 0], ["Cu", "2a", 0, 0, 0.4515], ["Si", "2b", "1/3", "2/3", 0.5892], ["S", "2b", "1/3", "2/3", 0.2197], ["S", "6c", 0.0958, 0.2579, 0.4687], ["S", "6c", 0.1058, 0.5824, 0.7388]], "relaxed_in": "r²SCAN", "starting_structure": "a calculated one from the Materials Project", "slab": {"atoms": 72, "thickness_A": 25.5, "surface_cell": {"a": 5.68, "b": 9.82, "gamma": 90.0}}}, "values": {"surface_energy_J_per_m2": 0.68, "ionisation_energy_eV": 5.86, "electron_affinity_eV": 3.76, "ionisation_energy_hse06_eV": 6.33, "electron_affinity_hse06_eV": 3.56, "gap_at_face_eV": 2.1, "tensile_surface_stress_averaged_over_directions_N_per_m": 1.1, "outer_atoms_move_out_from_slab_middle_A": {"S": -0.01}}, "ground_state": {"method": "r²SCAN", "program": "our DFT code", "energy_above_hull_meV_per_atom": 0, "magnetic_order_without_4f_moments": "none"}, "run_times": {"this_property": ["The learned potential PET-OMat, first guess at the structure, which DFT may not use (24 atoms): 12 s on 4 vCPUs (Intel Xeon).", "The learned potential PET-OMat, screening and relaxations of candidate slabs, 5 runs (at most 128 atoms): from 64 s (1 face) to 12 min (13 faces) on 16 vCPUs, summing to 20 min.", "Our DFT code, r²SCAN relaxation in a fixed cell, 6 runs (cell with vacuum): from 32 s (48 atoms, 6 k-points, 5 steps) to 99 s (120 atoms, 3 k-points, 6 steps) on 16 vCPUs (AMD EPYC), summing to 5.9 min.", "Our DFT code, r²SCAN single point, 23 runs: from 15 s (48 atoms, 6 k-points, cell with vacuum) to 15 min (120 atoms, 30 k-points, cell with vacuum) on 16 vCPUs (AMD EPYC), summing to 67 min.", "Our DFT code, r²SCAN single point, 5 runs (24 atoms): from 20 s (45 k-points) to 34 s (36 k-points) on 4 vCPUs (AMD EPYC), summing to 2.3 min.", "Our DFT code, r²SCAN single point with band energies, 3 runs (bands at 18 k-points, cell with vacuum): from 99 s (72 atoms, 12 k-points) to 5.1 min (120 atoms, 8 k-points) on 16 vCPUs, summing to 11 min.", "Our DFT code, r²SCAN single point with band energies (24 atoms, 36 k-points, bands at 1 k-point): 21 s on 4 vCPUs (AMD EPYC).", "Our DFT code, HSE06 single point with band energies (24 atoms, 36 k-points, bands at 2 k-points): 3.6 min on 16 vCPUs (AMD EPYC).", "Our DFT code, HSE06 single point, 3 runs (cell with vacuum): from 28 min (48 atoms, 6 k-points) to 36 min (72 atoms, 3 k-points) on 16 vCPUs (AMD EPYC), summing to 95 min.", "Together these used 54 vCPU-hours.", "These runs were for 9 cuts of its faces together."]}}